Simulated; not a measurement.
{"formula": "MgMnV2O6", "space_group": "C2/c", "property": "magnetic ordering temperature, exchange couplings and magnons", "method": {"name": "r²SCAN+U (U = 1.7 eV on Mn and 1 eV on V) fit to collinear orders' energies, with a classical Monte Carlo", "program": "The DFT code and UppASD 6.0.2", "known_error": "On oxides and fluorides with a U it was mostly too low, and came within a quarter of the measured ordering temperature for 7 of 9 in our first test but only 1 of 11 in a second, where it gave 0.1 to 2 times the measured one, and it was far too high for a ferromagnetic iodide."}, "notes": ["The Curie–Weiss temperature is much rougher than an ordering temperature, and can have the wrong sign where couplings compete.", "A coupling's neighbours are the number of such pairs that an atom of its first site has, on average.", "With a U the couplings and magnons may still be too strong. Classical spins order too low, which can hide that in the temperature.", "The remaining notes are on the crystal's structure and ground state.", "In our tests on oxides, the gap in r²SCAN with a U missed measured ones by 0.5 eV on average, and was about as often too wide as too narrow.", "r²SCAN+U can choose the wrong magnetic order, or give one to a crystal that really has none."], "values": {"curie_temperature_K": 107, "mean_field_temperature_K": 169, "curie_weiss_temperature_K": 50, "model_keeps_the_order": true, "magnon_bandwidth_meV": 133, "spin_wave_stiffness_meV_Å2": 48, "exchange_stiffness_pJ_per_m": 1.2, "mean_spins_with_what_they_induce_μB": {"Mn": 5.0, "V": 1.0}, "chief_couplings": [{"pair": "Mn–Mn", "distance_Å": 3.11, "neighbours": 2, "J_meV": -4.0}, {"pair": "Mn–Mn", "distance_Å": 5.29, "neighbours": 2, "J_meV": 0.6}, {"pair": "V–V", "distance_Å": 3.18, "neighbours": 2, "J_meV": 10.1}, {"pair": "V–V", "distance_Å": 4.65, "neighbours": 2, "J_meV": 0.18}, {"pair": "V–V", "distance_Å": 5.29, "neighbours": 2, "J_meV": 0.44}, {"pair": "Mn–V", "distance_Å": 3.4, "neighbours": 2, "J_meV": 12.5}, {"pair": "Mn–V", "distance_Å": 3.45, "neighbours": 2, "J_meV": 4.5}, {"pair": "Mn–V", "distance_Å": 3.52, "neighbours": 2, "J_meV": 6.5}, {"pair": "Mn–V", "distance_Å": 4.42, "neighbours": 2, "J_meV": 0.41}, {"pair": "Mn–V", "distance_Å": 5.48, "neighbours": 2, "J_meV": -0.37}, {"pair": "Mn–V", "distance_Å": 5.55, "neighbours": 2, "J_meV": 0.21}]}, "structure": {"cell": {"a": 9.797, "b": 8.998, "c": 5.291, "beta": 98.84}, "sites": [["Mg", "4e", 0, 0.2215, 0.25], ["Mn", "4e", 0, 0.591, 0.25], ["V", "8f", 0.1986, 0.0979, 0.7926], ["O", "8f", 0.1125, 0.2373, 0.6097], ["O", "8f", 0.1174, 0.4055, 0.1317], ["O", "8f", 0.1396, 0.0724, 0.1106]], "relaxed_in": "r²SCAN+U (U = 1.7 eV on Mn and 1 eV on V)", "starting_structure": "a calculated one from the Alexandria database"}, "ground_state": {"method": "r²SCAN+U", "program": "dft", "energy_above_hull_meV_per_atom": 67, "magnetic_order": "ferromagnetic"}, "notes_on_the_results": {"notes": ["The couplings are from the energies of collinear orders, with the relaxed crystal held. 24 runs were made, in cells of up to 40 atoms, of which 2 are left out, for moments that changed their sizes or directions. The k-meshes have 45 to 90 points.", "They are fitted to E = −Σ J e·e over pairs of unit vectors, so a positive J favours parallel spins. There are 16 couplings, out to 5.5 Å, which take in those of longer bonds. Of the couplings, 5 are too small to tell from none, and taken as none. The fit misses the energies by 0.16 meV per spin, where those energies span 37 meV per spin.", "All of one atom's couplings add up to: Mn +40.8, V +45.2 meV.", "In the model this order is stable against every small turn, so no spiral, canting or other order lies lower.", "The magnons are from linear spin-wave theory without anisotropy. Their stiffness is the geometric mean of three principal values that run from 24 to 83 meV Å².", "With the same couplings, quantum spins that all had one S would have mean-field and Curie–Weiss temperatures (S + 1)/S times as large as these classical ones. But the model's moments differ in size, and if the real spins do too, no such factor holds.", "The remaining notes are on the crystal's structure and ground state.", "Another structure of this formula, one from the Materials Project in space group Cm, lies 12 meV per atom below the crystal."]}, "run_times": {"this_property": ["r²SCAN+U single point, 24 runs (spin-polarised): from 15 s (20 atoms, 90 k-points) to 54 s (40 atoms, 45 k-points) on 16 vCPUs, summing to 12 min.", "UppASD, classical Heisenberg Monte Carlo temperature scan with the model's ground state and spin waves (6 spins and 40 couplings per cell, supercells of some thousands of spins): 17 s on 16 vCPUs (AMD EPYC).", "Together these used 3.3 vCPU-hours."]}}